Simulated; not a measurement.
{"formula": "ReBrCl3", "space_group": "C2/m", "property": "altermagnetism and spin splitting", "method": {"name": "r²SCAN+rVV10", "program": "dft", "known_error": "Its classing of a given order agreed with a second analysis for all 137 antiferromagnets in our tests, so it is as sure as the calculated order and structure."}, "notes": ["The values leave out spin–orbit coupling.", "The remaining notes are on the crystal's structure and ground state.", "The crystal's structure is within 0.1 Å of space group Immm.", "Without a U, the gap in r²SCAN+rVV10 of a compound with moments on an open d shell can be several times too narrow.", "With spin–orbit coupling a gap in r²SCAN+rVV10 is usually too narrow, so it needn't be nearer the real one than the gap without.", "The magnetic orders were compared without spin–orbit coupling, which is strong on Re, and can change which is lowest.", "r²SCAN+rVV10 can choose the wrong magnetic order, or give one to a crystal that really has none."], "values": {"is_altermagnet": false, "largest_spin_moment_within_a_sphere_μB": 0.99}, "structure": {"cell": {"a": 12.011, "b": 6.563, "c": 7.945, "beta": 130.86}, "sites": [["Re", "4g", 0, 0.203, 0], ["Br", "4i", 0.3111, 0, 0.8162], ["Cl", "4i", 0.2121, 0, 0.2067], ["Cl", "8j", 0.0035, 0.2352, 0.2915]], "relaxed_in": "r²SCAN+rVV10", "starting_structure": "a calculated one, made by putting other elements into a structure from the Materials Project or the Crystallography Open Database and relaxing it with the learned potential PET-OMat"}, "ground_state": {"method": "r²SCAN+rVV10", "program": "dft", "energy_above_hull_meV_per_atom": 4, "magnetic_order": "antiferromagnetic"}, "notes_on_the_results": {"notes": ["In the calculated order, spins are opposed in all of the Re–Re pairs at 2.66 Å. The real crystal's pattern can be another.", "It isn't an altermagnet, since a translation takes one spin's atoms to the other's, which makes the two spins' bands the same at every k-point. None of the orders that were searched is one."]}}